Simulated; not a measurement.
{"material": "Im-3m Li(100) on I4/mmm TiAl₃(001)", "family": "joints between two conductors", "design": {"substrate": "TiAl3", "film": "Li", "fit": 1}, "method": "One abrupt interface between two stoichiometric slabs in vacuum, at 0 K, with the film strained to the substrate. Indices are on the axes of each space group's standard setting. Each crystal was relaxed beforehand in r²SCAN+rVV10 in VASP. The learned potential PET-MAD ranked its faces and endings, and with D3 chose the arrangement, and but for magnetic metals and some other magnets set the film's thinning and inner displacements and each slab's far face, which DFT holds as they are. r²SCAN+rVV10 in our DFT code (PAW, 480 eV, dipole correction) relaxed up to 6 Å on each side of the interface, and the same atoms of each slab alone, for up to three pairs of endings. The values are those of the pair with the highest work of separation less the cost of its two cuts, which is the potential's less what the bare slabs gain in DFT.", "check_against_measurements": {"summary": "The works were compared with published values for 30 pairs. The 6 pairs of solid elements, whose values rest on estimated surface energies, were 0.27 J/m² off (root mean square), but the 24 of a metal on a carbide, nitride or boride, mostly measured as liquid drops and then raised by 28% (the median by which the solid metals' calculated surface energies exceed their liquids' measured surface tensions), were 1.3 J/m² too high on average, and their differences hardly beat predicting none (1.15 against 1.26 J/m²). The work functions of 41 faces, nearly all of elements, were 0.31 eV off, and 0.11 eV too low on average. Works between other compounds, and the distance, are unchecked. About a fifth of the library was added after this comparison: most of its magnets, ordered alloys and semimetals, every crystal of over 24 atoms, and those with Pr, Nd or a noble gas.", "properties": {"work of separation": {"bar": "missed, with an error in a change of 1.18 J/m², against a bar of 0.45 and 1.44 for predicting no change", "least_change_taken_as_resolved": "1.45 J/m²"}, "contact potential": {"bar": "missed, with an error in a change of 0.41 eV, against a bar of 0.30 and 0.82 for predicting no change", "least_change_taken_as_resolved": "0.45 eV"}}}, "warnings": ["Nothing tests how far the two crystals would react in time, or whether this interface could be grown. Other faces, endings or oxygen contents can give very different values."], "caution": "Some of these results are doubtful; see the notes after them.", "substrate": {"formula": "TiAl3", "space_group": "I4/mmm", "lattice_lengths_A": [3.816, 3.816, 8.548], "face": "(001)", "cells_in_the_ending": 1, "outer_planes_before_relaxing": "Al₂, TiAl at 2.1 Å", "on_the_relaxed_bare_face": "each element's outermost atom lies at a depth of 0.0 Å for Al and 2.0 Å for Ti", "bare_work_function_eV": 4.24}, "film": {"formula": "Li", "space_group": "Im-3m", "lattice_lengths_A": [3.474, 3.474, 3.474], "face": "(100)", "cells_in_the_ending": 1, "outer_planes_before_relaxing": "Li, Li at 1.7 Å", "note": "The lattice lengths are the unstrained crystal's, and the bare levels the strained film's.", "bare_work_function_eV": 3.08}, "fit": "5 cells of Li(100) on 4 of TiAl₃(001), with [012] along [100], in 58.2 Å² and 83 atoms; the film is strained by −1.8% and −1.8% in the plane and +3.4% along its normal", "values": {"work_of_separation_J_per_m2": 2.01, "shortest_distance_across_A": 2.7, "contact_potential_eV": -1.15}, "standard_errors": {}, "definitions": {"work_of_separation_J_per_m2": "The energy to part the interface into two relaxed slabs, with the film still strained.", "shortest_distance_across_A": "The shortest distance between an atom of the substrate and one of the film.", "contact_potential_eV": "The film's work function less the substrate's, on the bare faces that join."}, "search": ["the learned potential PET-MAD, with D3's dispersion, relaxed 32 placings of 2 pairs of endings, and has a work of separation of 2.22 J/m² for this one", "TiAl₃ ends, before relaxing and in one cell of its face, in Al₂, TiAl at 2.1 Å"], "other_endings": ["in the same DFT with TiAl₃ ending in TiAl, Al₂ at 2.1 Å, which ranks 0.37 J/m² behind: contact potential −1.27 eV and work of separation 1.65 J/m², with a bare work function of 4.35 eV for TiAl₃ and Li–Al nearest across (its joined cell's furthest atom, of Li, moved 1.52 Å; less sure, for a rearranged joined cell and a slab that may have changed form)"], "bonding": "shortest distance across 2.70 Å (Li–Al, the film's atom first); contacts within 1.17 times their covalent radii and 0.7 Å of both atoms' shortest: Li–Al 54.9 per nm² at 2.70–2.87 Å", "structure": {"cell_A": [[7.631, 0.0, 0.0], [0.0, 7.631, 0.0], [0.0, 0.0, 35.84]], "symbols": "Ti Al Al Al Ti Al Al Al Ti Al Al Al Ti Al Al Al Ti Al Al Al Ti Al Al Al Ti Al Al Al Ti Al Al Al Ti Al Al Al Ti Al Al Al Ti Al Al Al Ti Al Al Al Li Li Li Li Li Li Li Li Li Li Li Li Li Li Li Li Li Li Li Li Li Li Li Li Li Li Li Li Li Li Li Li Li Li Li", "substrate_atoms": 48, "positions_from_the_learned_potential_A": [[1.91, 1.9, 6.62], [3.81, 3.81, 6.52], [1.9, 3.81, 8.67], [3.81, 1.91, 8.67], [3.82, 3.82, 10.87], [1.91, 1.91, 10.81], [3.81, 1.91, 12.96], [1.91, 3.82, 12.96], [1.91, 1.91, 15.11], [3.81, 3.82, 15.07], [1.91, 3.81, 17.19], [3.8, 1.91, 17.16], [1.91, 5.72, 6.62], [3.81, 7.63, 6.52], [1.9, 7.63, 8.67], [3.81, 5.72, 8.67], [3.82, 7.63, 10.87], [1.91, 5.72, 10.81], [3.81, 5.72, 12.96], [1.91, 0.0, 12.96], [1.91, 5.72, 15.11], [3.81, 7.63, 15.07], [1.91, 7.63, 17.16], [3.81, 5.72, 17.16], [5.72, 1.9, 6.62], [7.63, 3.81, 6.52], [5.72, 3.81, 8.67], [7.63, 1.91, 8.67], [7.63, 3.82, 10.87], [5.72, 1.91, 10.81], [7.63, 1.91, 12.96], [5.72, 3.82, 12.96], [5.72, 1.91, 15.11], [0.0, 3.82, 15.07], [5.72, 3.82, 17.15], [0.01, 1.91, 17.16], [5.72, 5.72, 6.62], [7.63, 7.63, 6.52], [5.72, 7.63, 8.67], [7.63, 5.72, 8.67], [7.63, 7.63, 10.87], [5.72, 5.72, 10.81], [7.63, 5.72, 12.96], [5.72, 0.0, 12.96], [5.72, 5.72, 15.11], [0.0, 0.0, 15.07], [5.72, 7.63, 17.13], [0.01, 5.72, 17.16], [3.4, 0.7, 29.32], [2.64, 6.04, 27.42], [3.41, 0.69, 25.67], [2.65, 6.03, 23.92], [1.94, 0.05, 21.62], [1.92, 5.75, 19.24], [3.85, 7.62, 19.19], [4.93, 5.28, 29.32], [4.17, 2.98, 27.42], [4.93, 5.27, 25.67], [4.17, 2.98, 23.92], [4.29, 6.04, 21.66], [1.9, 1.87, 19.23], [3.82, 3.8, 19.32], [0.35, 6.8, 29.32], [7.22, 4.51, 27.42], [0.36, 6.79, 25.67], [7.23, 4.5, 23.92], [7.38, 6.16, 21.7], [5.7, 3.84, 21.63], [7.59, 0.01, 19.21], [1.88, 3.75, 29.32], [1.12, 1.46, 27.42], [1.88, 3.74, 25.67], [1.12, 1.45, 23.92], [1.9, 3.75, 21.83], [7.12, 1.58, 21.67], [7.61, 3.82, 19.33], [6.46, 2.22, 29.32], [5.7, 7.56, 27.42], [6.46, 2.22, 25.67], [5.7, 7.55, 23.92], [4.17, 1.45, 21.63], [5.73, 5.73, 19.1], [5.71, 1.9, 19.08]], "relaxed_positions_A": [[1.91, 1.9, 6.62], [3.81, 3.81, 6.52], [1.9, 3.81, 8.67], [3.81, 1.91, 8.67], [3.82, 3.82, 10.87], [1.91, 1.91, 10.81], [3.81, 1.91, 12.98], [1.91, 3.82, 12.98], [1.9, 1.91, 15.12], [3.81, 3.81, 15.1], [1.9, 3.82, 17.21], [3.8, 1.91, 17.18], [1.91, 5.72, 6.62], [3.81, 7.63, 6.52], [1.9, 7.63, 8.67], [3.81, 5.72, 8.67], [3.82, 7.63, 10.87], [1.91, 5.72, 10.81], [3.81, 5.72, 12.98], [1.91, -0.0, 12.98], [1.91, 5.72, 15.12], [3.81, 7.63, 15.09], [1.9, 7.63, 17.19], [3.81, 5.72, 17.18], [5.72, 1.9, 6.62], [7.63, 3.81, 6.52], [5.72, 3.81, 8.67], [7.63, 1.91, 8.67], [7.63, 3.82, 10.87], [5.72, 1.91, 10.81], [7.63, 1.91, 12.98], [5.72, 3.82, 12.98], [5.72, 1.91, 15.12], [0.0, 3.82, 15.1], [5.72, 3.82, 17.18], [0.0, 1.91, 17.18], [5.72, 5.72, 6.62], [7.63, 7.63, 6.52], [5.72, 7.63, 8.67], [7.63, 5.72, 8.67], [7.63, 7.63, 10.87], [5.72, 5.72, 10.81], [7.63, 5.72, 12.98], [5.72, -0.0, 12.98], [5.72, 5.72, 15.12], [-0.0, -0.0, 15.09], [5.72, 7.63, 17.15], [0.01, 5.72, 17.18], [3.4, 0.71, 29.36], [2.64, 6.05, 27.45], [3.4, 0.7, 25.7], [2.64, 6.04, 23.96], [1.93, 0.04, 21.6], [1.91, 5.73, 19.24], [3.84, 7.62, 19.22], [4.92, 5.29, 29.36], [4.16, 3.0, 27.45], [4.93, 5.28, 25.7], [4.17, 2.99, 23.96], [4.31, 6.06, 21.69], [1.9, 1.9, 19.22], [3.82, 3.81, 19.32], [0.35, 6.82, 29.36], [7.22, 4.52, 27.45], [0.35, 6.81, 25.7], [7.22, 4.51, 23.96], [7.33, 6.17, 21.72], [5.71, 3.82, 21.6], [7.59, 0.01, 19.23], [1.87, 3.76, 29.36], [1.11, 1.47, 27.45], [1.88, 3.76, 25.7], [1.12, 1.46, 23.96], [1.9, 3.76, 21.86], [7.11, 1.57, 21.7], [7.61, 3.82, 19.33], [6.45, 2.24, 29.36], [5.69, 7.58, 27.45], [6.45, 2.23, 25.7], [5.69, 7.57, 23.96], [4.19, 1.44, 21.67], [5.73, 5.73, 19.1], [5.71, 1.9, 19.09]], "largest_force_eV_per_A": 0.021}, "notes_on_the_results": {"warnings": ["The joined cell has rearranged, moving an atom of Li in Li by 2.8 Å, and another search could end elsewhere.", "In the joined cell, through much of the slab of Li, some distances between neighbours have changed by about 0.4 Å beyond any strain, so it may no longer have the structure that is named."]}, "run_times": ["structure search with the learned potential PET-MAD and D3 (83 atoms): 102 s on 16 vCPUs (Intel Xeon).", "r²SCAN+rVV10 relaxation of a slab in our DFT code, 4 runs (48 to 83 atoms): 31 to 50 s each on 16 vCPUs (AMD EPYC).", "r²SCAN+rVV10 single point of a slab in our DFT code, 4 runs (48 to 83 atoms): 10 to 50 s each on 16 vCPUs (AMD EPYC).", "r²SCAN+rVV10 relaxation of a slab in our DFT code (35 atoms): 50 s on 16 vCPUs (AMD EPYC).", "r²SCAN+rVV10 single point of a slab in our DFT code (35 atoms): 21 s on 16 vCPUs (AMD EPYC)."]}